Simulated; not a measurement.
{"material": "amorphous Ta₆₆Nb₂₃Ti₁₁ oxide", "family": "optical oxide films and glasses", "design": {"base": "Ta", "second": "Nb", "second_percent": 23, "third": "Ti", "third_percent": 11, "fourth": null, "fourth_percent": 0}, "nominal_atomic_percent": {"Nb": 6.68, "O": 70.97, "Ta": 19.16, "Ti": 3.19}, "method": "One cell of this glass, which learned potentials quenched from the melt and DFT then relaxed. One cell's values scatter about the glass's. Springs kept the hot anions from pairing. So fast a quench leaves more disorder than a real glass has, and the composition may really crystallise or unmix. VASP then calculated the cells in r²SCAN+rVV10 at one k-point, without spin. A cell counts as relaxed if no force is over 0.15 eV/Å. A learned potential proposes how the ions follow a strain or a field, and directions in which it slides are pinned. That can leave one cell's modulus a fifth too high. The moduli are Voigt's averages, an upper bound. Neighbours are counted within 1.32 times the cation's usual distance to its three nearest anions, and their means are over the cations. The mean bond length averages each kind of bond's median. The formation energy is from the elements' crystals and molecules, whose runs had their own cutoff and k-meshes, with no correction. The electrons' responses are plain r²SCAN's. The spectrum is of independent electrons on a finer mesh, with the empty bands raised by HSE06's shift. Tauc's line is fitted where α is 30,000 to 200,000 per cm, and no gap is given where it ends well below the cells' lowest transitions. The index is at 633 nm, from ε∞ in a finite field, with that spectrum's dispersion.", "check_against_measurements": {"summary": "Against measurements on dense films and bulk glasses of oxides and oxynitrides, this method's mean error, and its root-mean-square error in a change, were: density 1% low and 5% (45 cases); Young's modulus 18% low and 21% (29 cases); index 1% high and 3% (34 cases); dielectric constant κ 3% low and 37% (76 cases); Tauc gap 13% low and 23% (31 cases, and 1 with no value). Over amorphous materials of all sorts, they were 1% high and 2% for 50 bond lengths, and 1% high and 13% for 53 coordination numbers. No formation energy or thermal conductivity was compared.", "properties": {"density": {"bar": "met", "least_change_taken_as_resolved": "12%"}, "Young's modulus": {"bar": "missed, with an error in a change of 21% (23% among films), against a bar of 11% and 64% for predicting no change", "least_change_taken_as_resolved": "26%"}, "refractive index": {"bar": "missed, with an error in a change of 4.1% among films, against a bar of 3.5% and 19% for predicting no change", "least_change_taken_as_resolved": "7%"}, "dielectric constant κ": {"bar": "missed, with an error in a change of 37% (45% among films), against a bar of 15% and 90% for predicting no change", "least_change_taken_as_resolved": "57%"}, "Tauc gap": {"bar": "missed, with an error in a change of 23%, against a bar of 9% and 39% for predicting no change", "least_change_taken_as_resolved": "26%"}, "mean bond length": {"bar": "missed, with an error in a change of 2.7% among films, against a bar of 2% and 22% for predicting no change", "least_change_taken_as_resolved": "4%"}, "mean coordination number": {"bar": "missed, with an error in a change of 13% (15% among films), against a bar of 10% and 69% for predicting no change", "least_change_taken_as_resolved": "17%"}}}, "atoms_in_the_cell": {"Nb": 7, "O": 71, "Ta": 19, "Ti": 3}, "density_g_per_cm3": 6.542, "youngs_modulus_gpa": 101.548, "mean_coordination": 5.621, "mean_bond_length_angstrom": 1.949, "formation_energy_ev_per_atom": -3.02, "static_dielectric_constant": 19.931, "refractive_index": 2.169, "tauc_gap_ev": 4.34, "bulk_modulus_gpa": 75.951, "shear_modulus_gpa": 39.755, "electronic_dielectric_constant": 4.489, "hse06_gap_between_levels_at_gamma_ev": 4.353, "failures": [], "structure_from_the_learned_potential": {"cubic_cell_side_angstrom": 11.075, "positions_angstrom": {"Nb": [[7.233, 2.809, 6.27], [8.553, 1.614, 0.587], [2.327, 8.642, 0.254], [9.344, 6.107, 9.761], [8.131, 6.047, 4.917], [5.236, 3.296, 0.422], [8.683, 6.739, 1.938]], "O": [[7.599, 6.373, 0.38], [9.648, 11.04, 0.536], [2.027, 2.496, 3.152], [8.896, 5.382, 3.229], [1.773, 1.729, 5.956], [2.876, 5.459, 2.778], [5.146, 5.026, 10.88], [2.79, 5.912, 9.07], [7.666, 10.238, 3.572], [2.42, 8.269, 2.677], [10.166, 1.895, 4.691], [2.406, 1.144, 1.029], [4.164, 1.622, 4.585], [0.149, 4.9, 9.72], [9.797, 10.245, 8.809], [3.845, 7.395, 0.838], [4.236, 0.866, 7.261], [2.137, 3.794, 0.043], [10.378, 7.053, 8.451], [7.412, 9.931, 8.113], [8.832, 1.519, 9.47], [7.655, 7.52, 3.339], [6.216, 5.37, 4.651], [0.776, 8.404, 4.823], [0.439, 4.604, 2.302], [5.326, 7.427, 9.642], [2.77, 8.386, 9.586], [4.995, 0.311, 2.023], [1.329, 6.203, 6.853], [8.68, 1.571, 2.431], [9.11, 2.417, 7.146], [0.619, 9.479, 10.206], [10.905, 0.84, 7.49], [3.586, 9.944, 0.528], [4.293, 2.219, 10.274], [6.917, 1.244, 7.486], [5.517, 6.286, 2.203], [0.543, 2.098, 9.852], [9.89, 6.505, 5.496], [2.787, 3.521, 7.704], [8.713, 4.448, 9.199], [9.796, 8.204, 1.847], [7.022, 2.951, 0.508], [7.855, 6.899, 8.714], [9.974, 5.817, 0.546], [1.082, 9.175, 7.372], [7.281, 7.615, 5.733], [0.823, 9.588, 1.439], [3.791, 6.728, 4.811], [2.258, 0.399, 9.17], [7.45, 1.957, 4.745], [9.737, 3.029, 0.14], [1.393, 6.828, 0.5], [4.431, 2.932, 2.041], [9.574, 8.672, 6.743], [0.553, 4.063, 5.138], [4.76, 6.122, 7.288], [6.022, 10.149, 5.821], [0.075, 3.669, 7.698], [6.246, 8.74, 0.751], [5.267, 10.564, 9.581], [5.086, 8.605, 3.552], [5.369, 3.397, 6.421], [4.396, 8.957, 7.534], [9.21, 8.281, 10.333], [10.518, 10.54, 3.564], [8.089, 4.526, 6.086], [8.824, 11.062, 5.901], [7.055, 0.397, 0.259], [3.25, 4.08, 5.11], [2.401, 10.889, 3.562]], "Ta": [[0.754, 10.508, 8.566], [8.997, 0.499, 4.005], [3.595, 1.263, 2.854], [0.818, 5.12, 0.519], [5.674, 6.825, 0.351], [1.732, 4.191, 3.656], [5.413, 10.49, 7.665], [2.35, 1.918, 10.491], [3.538, 2.358, 6.353], [6.624, 8.972, 4.5], [1.129, 9.593, 3.337], [8.718, 8.528, 8.398], [8.757, 0.477, 7.701], [10.038, 3.006, 9.236], [5.527, 10.399, 0.386], [0.051, 2.498, 6.143], [0.102, 7.602, 6.409], [4.681, 5.313, 5.653], [3.917, 7.088, 2.912]], "Ti": [[1.634, 4.963, 8.182], [10.247, 9.409, 0.399], [3.981, 7.357, 8.52]]}}, "structure_relaxed_by_dft": {"cubic_cell_side_angstrom": 11.086, "positions_angstrom": {"Nb": [[7.237, 2.813, 6.284], [8.563, 1.628, 0.589], [2.317, 8.644, 0.26], [9.338, 6.114, 9.778], [8.147, 6.049, 4.916], [5.235, 3.297, 0.427], [8.702, 6.765, 1.931]], "O": [[7.613, 6.385, 0.371], [9.685, 11.069, 0.52], [2.015, 2.508, 3.156], [8.917, 5.404, 3.216], [1.767, 1.714, 5.986], [2.856, 5.473, 2.769], [5.153, 5.026, 10.876], [2.821, 5.883, 9.105], [7.691, 10.25, 3.585], [2.43, 8.292, 2.659], [10.166, 1.912, 4.711], [2.404, 1.137, 1.031], [4.157, 1.633, 4.584], [0.135, 4.908, 9.739], [9.826, 10.241, 8.803], [3.857, 7.406, 0.842], [4.255, 0.87, 7.253], [2.116, 3.778, 0.02], [10.378, 7.079, 8.487], [7.43, 9.947, 8.126], [8.834, 1.523, 9.498], [7.669, 7.545, 3.325], [6.226, 5.397, 4.656], [0.764, 8.389, 4.811], [0.413, 4.606, 2.316], [5.316, 7.428, 9.635], [2.735, 8.356, 9.582], [4.971, 0.322, 1.996], [1.334, 6.242, 6.921], [8.703, 1.571, 2.433], [9.114, 2.436, 7.17], [0.63, 9.489, 10.219], [10.898, 0.853, 7.504], [3.59, 9.94, 0.477], [4.302, 2.207, 10.294], [6.926, 1.249, 7.493], [5.52, 6.265, 2.187], [0.541, 2.061, 9.845], [9.906, 6.501, 5.518], [2.786, 3.523, 7.71], [8.718, 4.454, 9.214], [9.827, 8.228, 1.866], [7.027, 2.936, 0.503], [7.844, 6.91, 8.728], [9.995, 5.849, 0.543], [1.083, 9.197, 7.368], [7.321, 7.622, 5.745], [0.828, 9.605, 1.43], [3.778, 6.718, 4.803], [2.285, 0.389, 9.173], [7.453, 1.942, 4.767], [9.779, 3.046, 0.151], [1.403, 6.826, 0.499], [4.422, 2.949, 2.044], [9.583, 8.677, 6.747], [0.552, 4.08, 5.165], [4.746, 6.14, 7.292], [6.046, 10.127, 5.84], [0.074, 3.676, 7.723], [6.24, 8.737, 0.75], [5.31, 10.593, 9.587], [5.1, 8.59, 3.558], [5.366, 3.401, 6.421], [4.387, 8.989, 7.56], [9.204, 8.295, 10.362], [10.534, 10.563, 3.575], [8.101, 4.528, 6.076], [8.849, 11.079, 5.921], [7.098, 0.364, 0.3], [3.248, 4.077, 5.106], [2.4, 10.901, 3.551]], "Ta": [[0.758, 10.527, 8.575], [9.01, 0.512, 4.021], [3.573, 1.273, 2.848], [0.814, 5.112, 0.535], [5.678, 6.831, 0.327], [1.723, 4.207, 3.668], [5.435, 10.509, 7.669], [2.361, 1.9, 10.491], [3.543, 2.36, 6.345], [6.649, 8.964, 4.497], [1.126, 9.597, 3.331], [8.724, 8.534, 8.416], [8.772, 0.482, 7.72], [10.056, 3.011, 9.256], [5.541, 10.411, 0.384], [0.054, 2.508, 6.163], [0.097, 7.626, 6.415], [4.684, 5.317, 5.66], [3.93, 7.091, 2.901]], "Ti": [[1.64, 4.971, 8.222], [10.258, 9.43, 0.392], [3.955, 7.38, 8.518]]}}, "run_times": ["melt and quench on the learned potential PET-MAD-S 1.6 (with VASP's single points, to correct its pressure), 6 runs (100 to 103 atoms): 7,268 to 9,675 s each on 4 vCPUs (AMD EPYC).", "r²SCAN+rVV10 relaxation in VASP, 6 runs (100 to 103 atoms): 613 to 3,112 s each on 16 vCPUs (AMD EPYC, Intel Xeon).", "r²SCAN response to a field in VASP, 4 runs (100 to 103 atoms): 1,430 to 3,523 s each on 16 vCPUs (AMD EPYC, Intel Xeon).", "r²SCAN+rVV10 force constants in VASP, 4 runs (100 to 103 atoms): 705 to 919 s each on 16 vCPUs (AMD EPYC).", "r²SCAN+rVV10 elastic constants in VASP, 6 runs (100 to 103 atoms): 1,039 to 1,982 s each on 16 vCPUs (AMD EPYC, Intel Xeon).", "HSE06 levels in VASP, 4 runs (100 to 103 atoms): 258 to 398 s each on 16 vCPUs (AMD EPYC, Intel Xeon).", "r²SCAN optical spectrum in VASP, 4 runs (100 to 103 atoms): 748 to 1,595 s each on 16 vCPUs (AMD EPYC).", "r²SCAN response to a field in VASP (again, by damped steps, as the Born charges had missed their sum rule) (103 atoms): 4,583 s on 16 vCPUs (AMD EPYC)."]}